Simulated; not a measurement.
{"formula": "Sc2Ga3Al", "space_group": "P6_3/mmc", "property": "orbital make-up of the electronic states", "method": {"name": "r²SCAN, with Löwdin's projections of the states", "program": "our DFT code", "known_error": "In our tests on 61 crystals, our DFT code and VASP agreed within 0.05 eV on a centre and 1 point on a share nine times in ten, but another choice of orbitals often changes a share by 10 to 60% of itself, and typically moves a centre by 0.1 eV, or by 0.3 for an early metal's d and 0.7 for a metal's p."}, "notes": ["Our DFT code projects the states on free atoms' orbitals, made orthogonal by Löwdin's method, and our own script averages over energy, so counts and shares are approximate.", "A shell's centre is the mean energy of the middle 80% of its filled states, over all its element's atoms, and its marks are the means around their 10% and 90% points. Its count includes its share of the bonds, so a formally empty shell has one too.", "Energies are from the Fermi level, and states are counted down to −17 eV. A shell may have gaps between its marks, so its centre is a mean and needn't be a level. Weight in a distant band can pull a mark far out, and the centre too.", "Densities of states are of both spins, and are converged to about 5%, except beside narrow peaks and in dips. Those at the Fermi level are averaged over about 0.1 eV, so beside a steep edge they take in its tail.", "The rest of the states lies in shells that aren't named, such as most elements' outer s, or in no orbital, as between the atoms. Most metals' empty p shells aren't projected on, so their neighbours' counts and shares take in part of that weight.", "The d shell of Sc is wide enough to take in part of the neighbours' states, so its weight in the filled states and at the Fermi level can be too high."], "structure": {"cell": {"a": 5.285, "c": 8.587}, "sites": [["Sc", "4f", "1/3", "2/3", 0.0659], ["Ga", "6h", 0.8274, 0.6548, 0.25], ["Al", "2a", 0, 0, 0]], "relaxed_in": "r²SCAN", "starting_structure": "a calculated one from the Alexandria database"}, "values": {"filled_shells": {"Sc 3d": {"electrons_per_atom": 1.9, "centre_eV": -1.58, "lower_mark_eV": -5.3, "upper_mark_eV": -0.2}, "Ga 4s": {"electrons_per_atom": 1.0, "centre_eV": -6.95, "lower_mark_eV": -10.4, "upper_mark_eV": -2.1}, "Ga 4p": {"electrons_per_atom": 2.4, "centre_eV": -3.75, "lower_mark_eV": -8.5, "upper_mark_eV": -0.8}, "Al 3p": {"electrons_per_atom": 2.2, "centre_eV": -3.87, "lower_mark_eV": -9.1, "upper_mark_eV": -1.0}}, "states_at_the_fermi_level_per_eV_per_atom": 0.49, "mean_states_per_eV_per_atom_in_ranges_from_the_fermi_level": {"−1.5 to 0 eV": 0.49, "−0.3 to 0 eV": 0.56, "0 to 0.3 eV": 0.42, "0 to 1.5 eV": 0.45}, "shares_at_the_fermi_level_percent": {"Sc 3d": 65, "Ga 4p": 20, "Al 3p": 5, "Ga 4s": 2, "the rest": 8}, "states_at_the_fermi_level_per_eV_per_atom_of_its_element": {"Sc 3d": 0.95, "Ga 4s": 0.024, "Ga 4p": 0.19, "Al 3p": 0.14}}, "ground_state": {"method": "r²SCAN", "program": "our DFT code", "energy_above_hull_meV_per_atom": 47, "magnetic_order": "none"}, "notes_on_the_results": {"notes": ["Within 1.5 eV of the Fermi level the density of states, per eV and atom and averaged over about 0.1 eV, is highest (0.80) at the upper end of that range. Within 1.5 eV of the Fermi level it is lowest (0.28) at +0.80 eV.", "The remaining notes are on the crystal's structure and ground state.", "Another structure of this formula, one from Alexandria in space group Fmmm, lies 30 meV per atom below the crystal."]}, "run_times": {"this_property": ["Our DFT code, r²SCAN single point with density of states (12 atoms, 256 k-points, 1,568-point k-mesh for the density of states): 9 s on 16 vCPUs (AMD EPYC)."]}}